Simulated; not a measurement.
{"title": "On NiCl₂(10-14), one Ni atom takes 2 NMe₃", "sort": "ligand addition", "process": "A model of a step in thermal atomic layer etching. Materials and reagents are varied systematically, so this pair needn't be a known or workable etch.", "surface": "NiCl₂(10-14). The reacting atom is one of the top Ni atoms, chosen for its low coordination. It starts with 5 Cl as neighbours, of which no Cl is terminal.", "notation": "Each energy is that of its equation's right side less the left, so it's negative where energy is released. What isn't in square brackets is a gas. NMe₃ is trimethylamine.", "series": [{"series": "On chlorides, heavier halides and chlorinated surfaces, a metal atom takes 2 NMe₃", "what_changes": "the surface", "here": "NiCl₂(10-14)"}, {"series": "On the (10-14) face of a dichloride of the CdCl₂ type, a metal atom takes 2 NMe₃", "what_changes": "the compound", "here": "NiCl₂"}, {"series": "On NiCl₂(10-14), one Ni atom takes 2 of a neutral base", "what_changes": "the ligand", "here": "NMe₃"}, {"series": "On NiCl₂(10-14), one Ni atom takes one NMe₃ after another", "what_changes": "their number", "here": 2}], "method": {"slab": "The slab was cut from the crystal, at r²SCAN+rVV10's lattice, as a stoichiometric and nonpolar one whose ending the learned potential PET-MAD chose. Both its sides were relaxed in r²SCAN+rVV10 before its lowest atoms were held. Its ions start in high spin, all parallel. The searches for lower electronic states keep that order, and no Hubbard U is used. For this record DFT relaxed all but the 18 held atoms of the slab's 72 (Ni₂₄Cl₄₈), in a periodic cell of 12.48 by 12.48 Å at 112° (1.44 nm²) that is 27.5 Å high.", "dft": "Plane-wave PAW DFT in our DFT code, with a cutoff of 570 eV (around which the plane waves fade out), the Γ point alone, Gaussian smearing of 0.02 eV and a dipole correction. Each gas is one molecule in a box, at the same cutoff. Structures were converged on r²SCAN+rVV10's own forces, to 0.03 eV/Å unless a doubt says otherwise, by our optimiser, in which a learned potential only chooses the next point. Each energy is then a single point with a search for lower electronic states, magnetic ones included. The values in HSE06-D3(BJ), rev-vdW-DF2, RPBE and ωB97M-V are such single points on r²SCAN+rVV10's structures, and not those methods' own minima or saddles. RPBE has no dispersion term, so can put a state that dispersion binds, as it does a large adsorbed molecule, far too high.", "search": "Each changed surface was searched with the potential PET-MAD-S 1.6, learned from r²SCAN without spin, with D3(BJ) added, in 144 to 480 relaxations from random starts, short hot dynamics, ligands placed anew and hops of anions. That potential was shown Mg in place of Ni, and Zn for the reacting atom. The lowest forms were then annealed and ranked again by a second learned potential, for further starts. Only forms in which every ligand is whole and bonded to the reacting atom, and no other metal atom has moved by over 1.6 Å, were counted. Those counts include a deeper search, from new starts and with more moves of anions, for the surface with 2 NMe₃ on its Ni atom and the surface without its Ni atom and 2 Cl. The vacancy was also searched without the limit on moves, which gained 0.1 eV at most. Molecules' shapes and spins were searched with the learned potential OrbMol-v2. DFT relaxed the lowest one or few of each, and its own lowest is given. A lower form may exist.", "crystal": "The bulk crystal is NiCl₂ in the space group R-3m, relaxed in r²SCAN+rVV10, with a 7×7×7 mesh of k-points. It starts as a ferromagnet, and its largest moment in μB ends at 1.7 in HSE06-D3(BJ), 1.5 in RPBE, 1.4 in rev-vdW-DF2, 1.6 in r²SCAN+rVV10 and 1.7 in ωB97M-V."}, "known_errors": ["This sort of step hasn't been checked against measurements on surfaces.", "A search with twice the effort and another seed led DFT to a form of one of the changed surfaces over 0.1 eV lower in 11 of 46 repeated cases (by up to 1.33 eV). Those repeats were made without any deeper search. On halides, slabs with 1.5 to 2.1 times the atoms changed 12 cases' energies by 0.076 eV on average (2.1% of their mean size), and by at most 0.22. VASP, on the same structures and where it found the same total moments, changed 26 cases' energies by 0.035 eV on average (1.3% of their mean size), and by at most 0.18. A finer k-mesh changed 24 cases' energies by 0.007 eV on average (0.2% of their mean size), and by at most 0.08.", "With two or more ligands on the atom, one search alone can miss a far lower form. ", "Molecules and crystals passed our check of the changes between like cases, against measured or tabulated enthalpies, which include the vibrations that these energies lack. r²SCAN+rVV10's mean errors, with their shares of the enthalpies' mean size, were 0.17 eV (5%) for 19 sublimations of halides, 0.10 eV (9%) for 13 gaseous dimers and adducts, 0.31 eV (33%) for 9 gas reactions that each exchange two to four F for Cl (half of it from InF₃ alone) and 0.33 eV (35%) for 4 reactions that form gaseous acetylacetonates. In the first two groups its values mostly lie above the enthalpies. On r²SCAN+rVV10's structures the four shares were 4, 8, 50 and 52% in HSE06-D3(BJ); 11, 10, 39 and 46% in rev-vdW-DF2; 43, 42, 41 and 53% in RPBE; 4, 5, 35 and 24% in ωB97M-V.", "Energies are electronic ones, extrapolated to no smearing, with no zero-point, thermal or entropy terms and no spin–orbit coupling. They hold for this slab and coverage, and the slab's size wasn't varied for this case.", "These are differences between minima. No barrier was calculated, nor any decomposition of the ligands, and each gas is the one written molecule, though some would condense or form larger ones."], "values": [{"quantity": "energy to take up the last ligand", "definition": "[the surface with 1 NMe₃ on its Ni atom] + NMe₃ → [the surface with 2 NMe₃ on its Ni atom]", "eV": {"r²SCAN+rVV10": 0.16, "HSE06-D3(BJ)": 0.13, "rev-vdW-DF2": 0.23, "RPBE": 1.24, "ωB97M-V": 0.02}, "agreement": "The 4 methods with dispersion agree on the sign, and span 0.21 eV, or 131% of r²SCAN+rVV10's value. RPBE, without dispersion, has the same sign as r²SCAN+rVV10."}, {"quantity": "energy for the atom to leave with its ligands", "definition": "[the surface with 2 NMe₃ on its Ni atom] → [the surface without its Ni atom and 2 Cl] + NiCl₂(NMe₃)₂", "eV": {"r²SCAN+rVV10": 1.84, "HSE06-D3(BJ)": 1.78, "rev-vdW-DF2": 1.54, "RPBE": -0.72, "ωB97M-V": 2.06}, "agreement": "The 4 methods with dispersion agree on the sign, and span 0.52 eV, or 28% of r²SCAN+rVV10's value. RPBE, without dispersion, has the opposite sign to r²SCAN+rVV10."}, {"quantity": "energy for the atom to leave as its plain halide", "definition": "[the starting surface] → [the surface without its Ni atom and 2 Cl] + NiCl₂", "eV": {"r²SCAN+rVV10": 3.42, "HSE06-D3(BJ)": 3.31, "rev-vdW-DF2": 2.75, "RPBE": 1.39, "ωB97M-V": 3.47}, "agreement": "The 4 methods with dispersion agree on the sign, and span 0.72 eV, or 21% of r²SCAN+rVV10's value. RPBE, without dispersion, has the same sign as r²SCAN+rVV10."}, {"quantity": "energy of the whole removal from this site", "definition": "[the starting surface] + 2 NMe₃ → [the surface without its Ni atom and 2 Cl] + NiCl₂(NMe₃)₂", "eV": {"r²SCAN+rVV10": 0.71, "HSE06-D3(BJ)": 0.74, "rev-vdW-DF2": 0.6, "RPBE": 0.24, "ωB97M-V": 0.75}, "agreement": "The 4 methods with dispersion agree on the sign, and span 0.15 eV, or 21% of r²SCAN+rVV10's value. RPBE, without dispersion, has the same sign as r²SCAN+rVV10."}, {"quantity": "energy of the whole removal from the bulk crystal", "definition": "[one Ni atom's share of the bulk crystal] + 2 NMe₃ → NiCl₂(NMe₃)₂", "eV": {"r²SCAN+rVV10": -0.1, "HSE06-D3(BJ)": 0.0, "rev-vdW-DF2": -0.11, "RPBE": -0.26, "ωB97M-V": -0.09}, "agreement": "The 4 methods with dispersion span 0.11 eV. RPBE, without dispersion, has the same sign as r²SCAN+rVV10."}], "notes": ["With 2 NMe₃, a form with a ligand on a neighbouring atom may lie lower.", "With 2 NMe₃, 1 of the surface's own Cl has gone to a new site, and that state's energy includes this, on which the methods can differ much.", "HSE06-D3(BJ)'s values are less sure, since the program warned of the surface with 2 NMe₃ on its Ni atom (dispersion reference change).", "D3's coefficients for Ni switch near these structures, by a step of about 0.05 eV for each such atom, so HSE06-D3(BJ)'s values, and any that build on them, are less sure."], "states": {"about": "All of these are r²SCAN+rVV10's, unless a key names another method. An atom's number is its place in the cell, and a bonded neighbour is any atom within about 1.3 times the sum of the covalent radii. Atoms' moments are Hirshfeld's. A slab's gap and edges are those of the whole thin slab at its k-points, surface states and underside included, so they aren't the material's own. Where a molecule has no bound empty level, its LUMO is a state of its box. The dipole is the whole cell's, and is positive where its positive end is on top. Numbers differ from state to state. Positions are those of the reacting atom, its ligands and their bonded neighbours, or of the atoms around a vacancy, with the vacuum along +z.", "each": [{"state": "the starting surface", "formula": "Ni₂₄Cl₄₈", "bonded_neighbours_Å": {"Ni23": "Cl61 2.30, Cl66 2.30, Cl48 2.32, Cl58 2.41, Cl57 2.41"}, "bonds_that_tie_it_to_the_surface_Å": {"Ni23": [2.3, 2.3, 2.32, 2.41, 2.41]}, "bader_charges_e": {"Ni23": 1.11}, "moments_muB": {"cell": 48.0, "Ni23": 1.62, "sizes on the other Ni": "1.59 to 1.62"}, "gap_eV": {"r²SCAN+rVV10": 1.77, "HSE06-D3(BJ)": 3.66}, "band_edges_from_the_vacuum_eV": {"r²SCAN+rVV10": {"highest_filled": -6.74, "lowest_empty": -4.97}, "HSE06-D3(BJ)": {"highest_filled": -7.54, "lowest_empty": -3.88}}, "dipole_e_Å": 0.0, "positions_Å": "Ni23 9.66 1.98 13.49; Cl48 9.74 2.10 11.17; Cl57 9.17 4.34 13.56; Cl58 12.03 2.41 13.56; Cl61 10.26 -0.20 13.86; Cl66 7.41 1.73 13.87"}, {"state": "the surface with 1 NMe₃ on its Ni atom", "formula": "Ni₂₄C₃H₉NCl₄₈", "other_starts_relaxed_by_dft_lie_higher_by_eV": [0.03], "bonded_neighbours_Å": {"Ni23": "N73 2.16, Cl61 2.36, Cl66 2.36, Cl58 2.45, Cl57 2.47, Cl48 2.57"}, "bonds_that_tie_it_to_the_surface_Å": {"Ni23": [2.36, 2.36, 2.45, 2.47, 2.57]}, "ligands'_bonds_to_metal_atoms_Å": ["NMe₃: N73–Ni23 2.16"], "rise_from_its_starting_place_Å": 0.37, "bader_charges_e": {"Ni23": 1.12, "N73": -1.03, "sum over the ligands": 0.15}, "moments_muB": {"cell": 48.0, "Ni23": 1.6, "sizes on the other Ni": "1.59 to 1.62"}, "gap_eV": {"r²SCAN+rVV10": 1.67, "HSE06-D3(BJ)": 3.55}, "dipole_e_Å": 0.73}, {"state": "the surface with 2 NMe₃ on its Ni atom", "formula": "Ni₂₄C₆H₁₈N₂Cl₄₈", "other_starts_relaxed_by_dft_lie_higher_by_eV": [0.0, 0.06, 0.3, 0.3, 0.3, 0.52], "bonded_neighbours_Å": {"Ni23": "N73 2.08, N86 2.09, Cl58 2.34, Cl61 2.54, Cl57 2.58"}, "bonds_that_tie_it_to_the_surface_Å": {"Ni23": [2.34, 2.54, 2.58]}, "ligands'_bonds_to_metal_atoms_Å": ["NMe₃: N73–Ni23 2.08", "NMe₃: N86–Ni23 2.09"], "rise_from_its_starting_place_Å": 1.53, "bader_charges_e": {"Ni23": 1.14, "N73": -1.05, "N86": -1.05, "sum over the ligands": 0.3}, "moments_muB": {"cell": 48.0, "Ni23": 1.66, "sizes on the other Ni": "1.59 to 1.62"}, "gap_eV": {"r²SCAN+rVV10": 1.56, "HSE06-D3(BJ)": 3.43}, "band_edges_from_the_vacuum_eV": {"r²SCAN+rVV10": {"highest_filled": -6.12, "lowest_empty": -4.56}, "HSE06-D3(BJ)": {"highest_filled": -6.96, "lowest_empty": -3.53}}, "dipole_e_Å": 0.5, "positions_Å": "Ni23 10.36 2.41 15.01; Cl57 9.24 4.26 13.62; Cl58 12.15 2.56 13.51; Cl61 11.90 0.59 15.90; N73 11.03 3.69 16.50; C74 12.50 3.74 16.67; C75 10.56 5.09 16.36; C76 10.41 3.12 17.72; H77 12.95 4.16 15.78; H78 12.88 2.73 16.83; H79 12.74 4.37 17.53; H80 11.00 5.53 15.47; H81 10.87 5.66 17.24; H82 9.47 5.11 16.27; H83 9.32 3.13 17.61; H84 10.68 3.73 18.59; H85 10.77 2.11 17.87; N86 9.00 0.91 14.50; C87 8.53 0.35 15.80; C88 9.63 -0.19 13.72; C89 7.79 1.33 13.76; H90 9.38 -0.02 16.37; H91 7.83 -0.46 15.61; H92 8.02 1.14 16.35; H93 10.02 0.21 12.79; H94 10.41 -0.66 14.31; H95 8.88 -0.94 13.49; H96 7.15 0.46 13.59; H97 8.07 1.76 12.80; H98 7.23 2.03 14.38"}, {"state": "NMe₃", "formula": "C₃H₉N", "bader_charges_e": {"N1": -1.03}}, {"state": "the surface without its Ni atom and 2 Cl", "formula": "Ni₂₃Cl₄₆", "other_starts_relaxed_by_dft_lie_higher_by_eV": [0.0, 1.11], "bonded_neighbours_Å": {"Cl47": "Ni19 2.32, Ni16 2.32", "Cl57": "Ni23 2.20, Ni19 2.41", "Cl56": "Ni22 2.20, Ni16 2.41", "Ni23": "Cl57 2.20, Cl59 2.24, Cl60 2.29, Cl58 2.30", "Ni22": "Cl56 2.20, Cl63 2.24, Cl54 2.29, Cl45 2.29", "Cl59": "Ni23 2.24, Ni17 2.34", "Ni21": "Cl52 2.36, Cl53 2.37, Cl55 2.38, Cl58 2.40, Cl33 2.40, Cl60 2.44", "Ni17": "Cl61 2.29, Cl33 2.32, Cl59 2.34, Cl48 2.39, Cl60 2.41"}, "moments_muB": {"cell": 46.0, "sizes on the other Ni": "1.59 to 1.64"}, "gap_eV": {"r²SCAN+rVV10": 1.41, "HSE06-D3(BJ)": 3.27}, "dipole_e_Å": 0.2, "positions_Å": "Ni17 15.47 -1.84 13.50; Ni21 15.00 0.59 11.11; Ni22 6.77 4.25 13.47; Ni23 12.85 0.17 13.47; Cl47 9.73 2.09 11.12; Cl56 8.97 4.28 13.61; Cl57 12.05 2.21 13.61; Cl59 13.18 -2.00 13.97"}, {"state": "NiCl₂(NMe₃)₂", "formula": "NiC₆H₁₈N₂Cl₂", "other_starts_relaxed_by_dft_lie_higher_by_eV": [0.57], "bonded_neighbours_Å": {"Ni1": "N4 2.06, N17 2.06, Cl3 2.21, Cl2 2.21"}, "bader_charges_e": {"Ni1": 1.09, "Cl2": -0.69, "Cl3": -0.69, "N4": -1.04, "N17": -1.04}, "moments_muB": {"molecule": 2.0, "Ni1": 1.63}, "homo_lumo_gap_eV": {"r²SCAN+rVV10": 2.22, "HSE06-D3(BJ)": 4.39}, "positions_Å": "Ni1 7.68 10.04 8.78; Cl2 6.35 9.62 7.06; Cl3 7.51 10.55 10.92; N4 8.79 8.31 8.86; C5 9.91 8.37 9.81; C6 9.28 7.87 7.54; C7 7.80 7.33 9.36; H8 10.37 7.38 9.92; H9 10.67 9.07 9.43; H10 9.55 8.73 10.77; H11 9.72 6.86 7.62; H12 8.45 7.86 6.84; H13 10.05 8.55 7.19; H14 8.26 6.34 9.46; H15 6.97 7.28 8.65; H16 7.43 7.66 10.33; N17 8.76 11.64 8.06; C18 7.77 12.73 8.13; C19 9.92 11.98 8.91; C20 9.20 11.47 6.67; H21 7.44 12.85 9.16; H22 6.91 12.47 7.51; H23 8.21 13.66 7.77; H24 9.59 12.06 9.94; H25 10.36 12.93 8.58; H26 10.67 11.20 8.83; H27 9.96 10.69 6.61; H28 9.63 12.41 6.29; H29 8.35 11.18 6.05"}, {"state": "NiCl₂", "formula": "NiCl₂", "bonded_neighbours_Å": {"Ni1": "Cl3 2.04, Cl2 2.04"}, "bader_charges_e": {"Ni1": 0.99, "Cl3": -0.49}, "moments_muB": {"molecule": 2.0, "Ni1": 1.55, "Cl2": 0.22, "Cl3": 0.22}}]}, "run_times": ["r²SCAN+rVV10 relaxation in our DFT code, with the learned potential PET-MAD choosing the steps, 16 runs (69 to 98 atoms): 149 to 2,197 s each on 16 vCPUs (AMD EPYC, Intel Xeon).", "r²SCAN+rVV10 single point in our DFT code, with a search for lower electronic states, 16 runs (69 to 98 atoms): 85 to 554 s each on 16 vCPUs (AMD EPYC, AMD EPYC 9755, Intel Xeon).", "search for low forms with the learned potential PET-MAD and D3(BJ), 5 runs (69 to 98 atoms): 688 to 1,774 s each on 16 vCPUs (AMD EPYC, Intel Xeon).", "search for low forms with the learned potential PET-MAD and D3(BJ), 3 runs (69 to 72 atoms): 618 to 865 s each on 32 vCPUs (AMD EPYC, Intel Xeon).", "rev-vdW-DF2 single point in our DFT code, with a search for lower electronic states, 5 runs (69 to 98 atoms): 80 to 158 s each on 16 vCPUs (AMD EPYC, Intel Xeon).", "RPBE single point in our DFT code, with a search for lower electronic states, 5 runs (69 to 98 atoms): 42 to 160 s each on 16 vCPUs (AMD EPYC).", "HSE06-D3(BJ) single point in our DFT code, with a search for lower electronic states, 3 runs (69 to 72 atoms): 21 to 25 s each on one H200.", "ωB97M-V single point in our DFT code, with a search for lower electronic states, 3 runs (69 to 72 atoms): 49 to 63 s each on one H200.", "anneals by molecular dynamics, and relaxations with a learned potential, and not DFT, 4 runs (69 to 98 atoms): 61 to 121 s each on one shared H100.", "HSE06-D3(BJ) single point in our DFT code, with a search for lower electronic states, 2 runs (85 to 98 atoms): 868 to 956 s each on 16 vCPUs (Intel Xeon).", "ωB97M-V single point in our DFT code, with a search for lower electronic states, 2 runs (85 to 98 atoms): 2,325 to 7,144 s each on 16 vCPUs (AMD EPYC, Intel Xeon).", "search for a molecule's low forms with the learned potential OrbMol-v2, 3 runs (3 to 29 atoms): 15 to 210 s each on 8 vCPUs (AMD EPYC).", "r²SCAN+rVV10 relaxation of a molecule in our DFT code, with the learned potential OrbMol-v2 choosing the steps, 4 runs (3 to 29 atoms): 27 to 145 s each on 16 vCPUs (AMD EPYC).", "r²SCAN+rVV10 single point of a molecule in our DFT code, with a search for lower electronic states, 2 runs (3 to 13 atoms): 40 to 88 s each on 8 vCPUs (AMD EPYC).", "rev-vdW-DF2 single point of a molecule in our DFT code, with a search for lower electronic states, 2 runs (3 to 13 atoms): 22 to 54 s each on 8 vCPUs (AMD EPYC).", "RPBE single point of a molecule in our DFT code, with a search for lower electronic states, 2 runs (3 to 13 atoms): 11 to 25 s each on 8 vCPUs (AMD EPYC).", "HSE06-D3(BJ) single point of a molecule in our DFT code, with a search for lower electronic states (13 atoms): 30 s on 8 vCPUs (AMD EPYC).", "ωB97M-V single point of a molecule in our DFT code, with a search for lower electronic states (13 atoms): 89 s on 8 vCPUs (AMD EPYC).", "r²SCAN+rVV10 single point of a molecule in our DFT code, with a search for lower electronic states, 2 runs (29 atoms): 98 to 183 s each on 16 vCPUs (AMD EPYC).", "rev-vdW-DF2 single point of a molecule in our DFT code, with a search for lower electronic states (29 atoms): 69 s on 16 vCPUs (AMD EPYC).", "RPBE single point of a molecule in our DFT code, with a search for lower electronic states (29 atoms): 37 s on 16 vCPUs (AMD EPYC).", "HSE06-D3(BJ) single point of a molecule in our DFT code, with a search for lower electronic states (29 atoms): 18 s on one H100.", "ωB97M-V single point of a molecule in our DFT code, with a search for lower electronic states, 2 runs (3 to 29 atoms): 22 to 45 s each on one H200.", "HSE06-D3(BJ) single point of a molecule in our DFT code, with a search for lower electronic states (3 atoms): 13 s on one H200.", "r²SCAN+rVV10 single point of the bulk crystal in our DFT code, with a search for lower electronic states (3 atoms): 4 s on 16 vCPUs (AMD EPYC).", "rev-vdW-DF2 single point of the bulk crystal in our DFT code, with a search for lower electronic states (3 atoms): 5 s on 16 vCPUs (AMD EPYC).", "RPBE single point of the bulk crystal in our DFT code, with a search for lower electronic states (3 atoms): 4 s on 16 vCPUs (AMD EPYC).", "HSE06-D3(BJ) single point of the bulk crystal in our DFT code, with a search for lower electronic states (3 atoms): 46 s on 16 vCPUs (AMD EPYC).", "ωB97M-V single point of the bulk crystal in our DFT code, with a search for lower electronic states (3 atoms): 14 s on one H200."]}